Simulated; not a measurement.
{"formula": "Ca3La2Pd2", "space_group": "C2/m", "property": "orbital make-up of the electronic states", "method": {"name": "r²SCAN, with Löwdin's projections of the states", "program": "our DFT code", "known_error": "In our tests on 61 crystals, our DFT code and VASP agreed within 0.05 eV on a centre and 1 point on a share nine times in ten, but another choice of orbitals often changes a share by 10 to 60% of itself, and typically moves a centre by 0.1 eV, or by 0.3 for an early metal's d and 0.7 for a metal's p."}, "notes": ["Our DFT code projects the states on free atoms' orbitals, made orthogonal by Löwdin's method, and our own script averages over energy, so counts and shares are approximate.", "A shell's centre is the mean energy of the middle 80% of its filled states, over all its element's atoms, and its marks are the means around their 10% and 90% points. Its count includes its share of the bonds, so a formally empty shell has one too.", "Energies are from the Fermi level, and states are counted down to −12 eV, or −17 for La 5d. A shell may have gaps between its marks, so its centre is a mean and needn't be a level. Weight in a distant band can pull a mark far out, and the centre too.", "Densities of states are of both spins, and are converged to about 5%, except beside narrow peaks and in dips. Those at the Fermi level are averaged over about 0.1 eV, so beside a steep edge they take in its tail.", "The rest of the states lies in shells that aren't named, such as most elements' outer s, or in no orbital, as between the atoms. Most metals' empty p shells aren't projected on, so their neighbours' counts and shares take in part of that weight.", "The empty d shell of Ca is projected on for the shares, and not for the counts.", "The d shells of Ca and La are wide enough to take in part of the neighbours' states, so their weight in the filled states and at the Fermi level can be too high.", "The f shell of La is empty in the free atom, so its count is mixed in from other states, and its weight in the filled states and at the Fermi level depends much on the projection.", "The remaining notes are on the crystal's structure and ground state.", "r²SCAN can give a metal moments that are too large, or that the real one lacks, and can choose the wrong order."], "caution": "The crystal's structure or ground state is in some doubt; see the notes after the results.", "structure": {"cell": {"a": 12.901, "b": 3.959, "c": 9.433, "beta": 114.08}, "sites": [["Ca", "2a", 0, 0, 0], ["Ca", "4i", 0.1206, 0, 0.4272], ["La", "4i", 0.3237, 0, 0.1849], ["Pd", "4i", 0.3222, 0, 0.7727]], "relaxed_in": "r²SCAN", "starting_structure": "a calculated one from the Alexandria database"}, "values": {"filled_shells": {"La 5d": {"electrons_per_atom": 2.4, "centre_eV": -1.4, "lower_mark_eV": -3.5, "upper_mark_eV": -0.2}, "La 4f": {"electrons_per_atom": 0.1, "centre_eV": -1.99, "lower_mark_eV": -3.6, "upper_mark_eV": -0.1}, "Pd 4d": {"electrons_per_atom": 9.4, "centre_eV": -3.34, "lower_mark_eV": -3.7, "upper_mark_eV": -3.0}}, "states_at_the_fermi_level_per_eV_per_atom": 1.0, "mean_states_per_eV_per_atom_in_ranges_from_the_fermi_level": {"−1.5 to 0 eV": 0.66, "−0.3 to 0 eV": 0.74, "0 to 0.3 eV": 1.01, "0 to 1.5 eV": 1.18}, "shares_at_the_fermi_level_percent": {"La 5d": 48, "Ca 3d": 22, "Pd 4d": 4, "La 4f": 3, "the rest": 23}, "states_at_the_fermi_level_per_eV_per_atom_of_its_element": {"Ca 3d": 0.51, "La 5d": 1.68, "La 4f": 0.11, "Pd 4d": 0.13}}, "ground_state": {"method": "r²SCAN", "program": "our DFT code", "energy_above_hull_meV_per_atom": 43, "magnetic_order": "ferromagnetic", "kind_of_order_is_decided_in_this_method": false}, "notes_on_the_results": {"notes": ["Within 1.5 eV of the Fermi level the density of states, per eV and atom and averaged over about 0.1 eV, is highest (1.43) at +0.95 eV. Within 1.5 eV of the Fermi level it is lowest (0.46) at the lower end of that range.", "The remaining notes are on the crystal's structure and ground state.", "The magnetic order is undecided, since a rougher run with opposed spins, which are slight within the atomic spheres, ended near or below parallel spins and wasn't followed up."]}, "run_times": {"this_property": ["Our DFT code, r²SCAN single point with density of states, 2 runs (7 atoms, 10×10×10 k-mesh, 18×18×18 k-mesh for the density of states, spin-polarised): 5.2 to 5.7 min each on 16 vCPUs (AMD EPYC).", "Of these, the runs added for the analysis of the shells (methods run: r²SCAN) used 84 vCPU-minutes.", "Of these, the runs added for the analysis of the Fermi level (methods run: r²SCAN) used 90 vCPU-minutes.", "A calculation may also rest on runs that weren't added for it."]}}